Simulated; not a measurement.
{"formula": "In2S3", "space_group": "C2/m", "property": "effective masses", "method": {"name": "r²SCAN without spin–orbit coupling or phonons, as the bare bands' conductivity masses, averaged over each edge's carriers at 300 K", "program": "The DFT code and BoltzTraP2 26.3.1", "known_error": "In our tests against HSE06 with spin–orbit coupling, r²SCAN's mean masses were 8% off for the electrons of 12 semiconductors and 13% off for the holes of nine, which were mostly too light."}, "notes": ["A carrier's mass is the harmonic mean over directions.", "The distance to the next band is the least at one k-point, among the states within 0.1 eV of the edge.", "Coordinates of k are in the reciprocal axes of the conventional cell.", "The remaining notes are on the crystal's structure and ground state.", "The gap in r²SCAN is typically 20 to 30% too narrow, by our tests."], "values": {"electron_mass_mₑ": 0.65, "electron_masses_by_direction_mₑ": {"normal to the bc plane": 0.35, "along c": 1.0, "along b": 1.3}, "electron_density_of_states_mass_mₑ": 1.4, "effective_density_of_conduction_states_at_300_K_per_cm3": 4.1e+19, "conduction_bottom_at": "near k = (0.35, 1, −0.4)", "distance_to_the_next_conduction_band_eV": 1.43, "hole_mass_mₑ": 1.3, "hole_masses_by_direction_mₑ": {"at 6° from [101]": 1.0, "along b": 1.2, "at 6° from [10−1]": 1.8}, "hole_density_of_states_mass_mₑ": 3.2, "effective_density_of_valence_states_at_300_K_per_cm3": 1.4e+20, "valence_top_at": "near k = (0.43, 0, −0.6)", "distance_to_the_next_valence_band_eV": 0.0}, "structure": {"cell": {"a": 6.575, "b": 11.39, "c": 6.594, "beta": 109.81}, "sites": [["In", "2a", 0, 0, 0], ["In", "2d", 0, 0.5, 0.5], ["In", "4g", 0, 0.3419, 0], ["S", "4i", 0.2615, 0, 0.7434], ["S", "8j", 0.2478, 0.3397, 0.7711]], "relaxed_in": "r²SCAN", "starting_structure": "a calculated one from the Alexandria database"}, "ground_state": {"method": "r²SCAN", "program": "dft", "energy_above_hull_meV_per_atom": 32, "magnetic_order": "none"}, "notes_on_the_results": {"notes": ["The remaining notes are on the crystal's structure and ground state.", "The crystal lies 32 meV per atom above another structure of this formula, a measured one (COD 4000813) in space group I4_1/amd."]}, "run_times": {"this_property": ["r²SCAN single point with band energies, 2 runs (10 atoms, 36 k-points): 7 s (bands at 2 k-points) and 16 s (bands at 77 k-points) on 4 vCPUs (AMD EPYC).", "r²SCAN single point with band energies, 4 runs (10 atoms, 36 k-points): from 9 s (bands at 255 k-points) to 11 s (bands at 320 k-points) on 16 vCPUs (AMD EPYC), summing to 41 s.", "BoltzTraP2, band interpolation and Boltzmann transport (10 atoms, 6 bands, 572 irreducible k-points): 9 s on 4 vCPUs (AMD EPYC).", "Together these used 13 vCPU-minutes."]}}